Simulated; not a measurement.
{"formula": "PuHBr2", "space_group": "R3m", "property": "relaxed structure and formation energy", "method": {"name": "r²SCAN+rVV10", "program": "dft", "known_error": "On compounds of Pa to Cm in our tests, with or without rVV10, it missed over 50 measured formation enthalpies by 0.07 to 0.08 eV per atom and 147 volumes by 2.2% on average."}, "notes": ["The hull is built from a list of measured and predicted phases of these elements, in the same method. Most of those were relaxed by a learned potential and then loosely by DFT, which in a few left the potential's cell as it was.", "In our tests the cohesive energies of Th to Cm missed by up to 1 eV per atom.", "The density takes Pu's mass number as 244.", "The formation energy leaves out zero-point energy, which matters with so much hydrogen.", "A label such as Br1 counts that element's sites, in the structure's order.", "A partly filled 5f shell has several states in r²SCAN, and a calculation can end in one that is up to 0.1 eV per atom above the lowest, with another gap and another ranking of the magnetic orders.", "The moments on plutonium are the spins alone, without the orbital moment, which opposes the spin and is usually as large or larger. The real moments on plutonium, and their order, may be quite different, or they may vanish. With five 5f electrons plutonium's real moment is about 1 μB at most, and with six it is zero, so a larger spin here doesn't mean a larger real moment.", "Plutonium has no stable isotope, so this crystal is radioactive.", "r²SCAN+rVV10 can choose the wrong magnetic order, or give one to a crystal that really has none."], "structure": {"cell": {"a": 3.936, "c": 20.999}, "sites": [["Pu", "3a", 0, 0, 0], ["H", "3a", 0, 0, 0.3332], ["Br", "3a", 0, 0, 0.5744], ["Br", "3a", 0, 0, 0.7589]], "relaxed_in": "r²SCAN+rVV10", "before_relaxation": {"source": "a calculated one from the Alexandria database", "space_group": "Cm", "cell": {"a": 6.779, "b": 3.912, "c": 7.719, "beta": 106.23}, "sites": [["Pu", "2a", 0, 0, 0], ["H", "2a", 0.3332, 0, 0.9999], ["Br", "2a", 0.5835, 0, 0.7383], ["Br", "2a", 0.7499, 0, 0.2616]]}}, "values": {"formation_energy_eV_per_atom": -1.549, "energy_above_hull_meV_per_atom": 0, "cohesive_energy_eV_per_atom": 3.8, "band_gap_eV": 0.65, "gap_is_direct": false, "least_direct_gap_eV": 0.69, "density_g_per_cm3": 7.16, "volume_Å3_per_atom": 23.48, "magnetic_order": "ferrimagnetic", "kind_of_order_is_decided_in_this_method": true, "net_moment_μB_per_formula_unit": 0.0, "dimensions_of_bonding": 2, "is_polar": true, "nearest_neighbours_Å": {"Pu–H": 2.27, "Pu–Br": 2.99}, "neighbours": {"Pu": "3 H at 2.27 Å and 6 Br at 2.99 Å", "H": "3 Pu at 2.27 Å", "Br1": "3 Pu at 2.99 Å", "Br2": "3 Pu at 2.99 Å"}, "shortest_distances_of_other_pairs_Å": {"Pu–Pu": 3.94}, "lowest_mixture_of_other_formulas": [{"formula": "PuBr3", "space_group": "C2/m", "share_of_atoms": 0.667, "formation_energy_eV_per_atom": -1.936, "structure_is_from": "the Materials Project"}, {"formula": "PuH3", "space_group": "P6_3/mmc", "share_of_atoms": 0.333, "formation_energy_eV_per_atom": -0.588, "structure_is_from": "the Materials Project"}], "energy_above_that_mixture_meV_per_atom": -62}, "notes_on_the_results": {"notes": ["DFT reaches this structure both by itself and after a learned potential has taken the relaxation's first steps. No distortion of lower symmetry was looked for, except any that an order of spins or orbitals brings, so the crystal may be unstable against one.", "The crystal's relaxation began in space group Cm with 4 atoms in the primitive cell, and ended within 0.03 Å of the higher symmetry of space group R3m.", "Through its 3 H and 6 Br, Pu shares faces with 6 Pu.", "The strongest bonds, judged by their lengths, form layers, and the shortest contact between those is Br–Br at 3.86 Å.", "The formation energy is relative to distorted δ-Pu (not its usual form, antiferromagnetic in r²SCAN+rVV10, unlike the real metal), H₂ molecules and solid Br₂.", "No other structure of this formula was found to lie lower.", "Its opposed Pu moments are equal, as in an antiferromagnet, and it counts as ferrimagnetic only because the cell that was calculated lacks the symmetry that relates their sites in the structure that is given.", "In its magnetic order, a distortion shifts atoms by up to 0.05 Å, which is averaged out in the structure that is given. Before that averaging, Pu has 3 H (1 at 2.25, 1 at 2.27 and 1 at 2.29 Å).", "The band gap runs from the top of the valence bands in the spin of the positive moments to the bottom of the conduction bands in the other. Its gap is called direct or indirect in the zone of the magnetic cell, which is 4 times as large as the crystal's primitive cell and folds its bands. r²SCAN puts the filled 5f levels of plutonium too high and the empty ones too low, so the real gap may be much wider than r²SCAN's, as it was by 1.5 to 2 eV in our tests of three dioxides. Spin–orbit coupling, which is left out, splits the 5f bands of plutonium, and may change the band gap markedly.", "Its bands and formation energy have no values with spin–orbit coupling, since the further runs for that didn't find the crystal's gap again, even without the coupling. In r²SCAN+rVV10 their gaps are 0.50 eV with it and 0.56 eV without it, on their own k-mesh."]}, "run_times": {"relaxation_and_ground_state": ["The learned potential PET-OMat, first guess at the structure, which DFT may not use (4 atoms): 14 s on 4 vCPUs (AMD EPYC).", "r²SCAN+rVV10 single point, 11 runs (spin-polarised): from 55 s (8 atoms, 100 k-points, light settings) to 4.7 min (4 atoms, 480 k-points) on 4 vCPUs (Intel Xeon), summing to 20 min.", "r²SCAN+rVV10 single point, 2 runs (16 atoms, spin-polarised, light settings): 72 s (60 k-points) and 5.1 min (64 k-points) on 16 vCPUs (Intel Xeon).", "r²SCAN+rVV10 relaxation, 6 runs (spin-polarised): from 54 s (4 atoms, 200 k-points, 2 steps) to 4.8 min (4 atoms, 192 k-points, 16 steps) on 16 vCPUs (Intel Xeon), summing to 15 min.", "r²SCAN+rVV10 relaxation (4 atoms, 100 k-points, spin-polarised, 5 steps): 4.8 min on 4 vCPUs (Intel Xeon).", "r²SCAN+rVV10 relaxation, 2 runs (16 atoms, spin-polarised): 22 min (128 k-points, 5 steps) and 57 min (48 k-points, 24 steps) on 32 vCPUs (Intel Xeon).", "r²SCAN+rVV10 relaxation, with its SCF unconverged, 2 runs (16 atoms, spin-polarised): 5.1 min (48 k-points) and 9.1 min (128 k-points) on 16 vCPUs (Intel Xeon).", "r²SCAN+rVV10 single point with band energies, 3 runs (16 atoms, spin-polarised): from 6.3 min (36 k-points, bands at 21 k-points) to 18 min (128 k-points, bands at 194 k-points) on 16 vCPUs (Intel Xeon), summing to 41 min.", "r²SCAN+rVV10+SOC single point with band energies, 2 runs (16 atoms, 36 k-points): 40 min (bands at 21 k-points) and 70 min (with a search for the band edges over many further k-points) on 16 vCPUs (Intel Xeon).", "Together these used 94 vCPU-hours."]}}